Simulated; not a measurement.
{"formula": "SrEu2SbBr3", "space_group": "P4/mmm", "property": "magnetic ground state among collinear orders", "method": {"name": "r²SCAN+rVV10", "program": "dft", "known_error": "On compounds whose moments are Eu's in our tests, it told rightly whether a magnet has a net moment or is an antiferromagnet in 40 of 65, gave a net moment to 25 of the 51 antiferromagnets, and gave moments to all 6 that have no magnetic order. Its competing phases and elements may have used any of our builds. Put on one zero, their energies agreed within 0.13 meV per atom in nine of ten, but about one magnetic run in fifty ended in another state."}, "notes": ["The moments are spins alone, and a site's is that within a sphere whose radius is about 0.4 of its atom's shortest bond.", "The values with spin–orbit coupling rest on a further run, with no atom moved and the spins started along c. All the others leave it out.", "r²SCAN can make the volume of a compound of divalent Eu 5% too small."], "caution": "Some of these results are doubtful; see the notes after them.", "structure": {"cell": {"a": 6.297, "c": 6.336}, "sites": [["Sr", "1a", 0, 0, 0], ["Eu", "2e", 0, 0.5, 0.5], ["Sb", "1b", 0, 0, 0.5], ["Br", "1d", 0.5, 0.5, 0.5], ["Br", "2f", 0, 0.5, 0]], "relaxed_in": "r²SCAN+rVV10", "starting_structure": "a calculated one from the Open Quantum Materials Database"}, "values": {"magnetic_order": "ferromagnetic", "kind_of_order_is_decided_in_this_method": false, "net_moment_μB_per_formula_unit": 14.0, "magnetisation_T": 0.65, "site_moments_μB": {"Eu": 6.9, "Sb": -0.07}, "with_spin_orbit": {"sizes_of_spin_moments_μB": {"Eu": 6.86}, "net_spin_moment_μB_per_formula_unit": 13.95}, "without_it_on_the_same_k_points": {"sizes_of_spin_moments_μB": {"Eu": 6.9}, "net_spin_moment_μB_per_formula_unit": 14.0}, "list_of_orders": [{"order": "parallel spins", "energy_meV_per_magnetic_atom": 0}, {"order": "spins opposed in none of the Eu–Eu pairs at 4.45 Å, none at 6.30 Å and all at 6.34 Å", "energy_meV_per_magnetic_atom": 1.4}, {"order": "spins opposed in half of the Eu–Eu pairs at 4.45 Å, half at 6.30 Å and none at 6.34 Å", "energy_meV_per_magnetic_atom": 1.6}, {"order": "spins opposed in half of the Eu–Eu pairs at 4.45 Å, all at 6.30 Å and none at 6.34 Å", "energy_meV_per_magnetic_atom": 2.2}, {"order": "spins opposed in half of the Eu–Eu pairs at 4.45 Å, all at 6.30 Å and all at 6.34 Å", "energy_meV_per_magnetic_atom": 2.8}]}, "ground_state": {"method": "r²SCAN+rVV10", "program": "dft", "energy_above_hull_meV_per_atom": 52}, "notes_on_the_results": {"notes": ["By their coarse meshes of k-points, the list's energies can be several meV off.", "The magnetic order is undecided, since the lowest states are too close to rank with confidence. One of them has opposed spins and no net moment, and the values are for another. The pairs that Br bridges at over 140° are Eu–Br–Eu at 6.30 Å (180°) and 6.34 Å (180°).", "This is the lowest state found from eight collinear starts. The list's distances and energies, per Eu, are from rougher runs with fewer k-points, on the structure relaxed from parallel spins. With the full k-points, and relaxed only where that promised a gain, the best other state lies 1.4 meV per Eu higher. The list leaves out further states, from +6.8 up.", "It is a half-metal, with its gap in the minority spin. r²SCAN puts europium's filled 4f states too high, which often closes a gap, and then makes its magnetic order and spin polarisation unreliable. In that functional the crystal's electrons nearly fill whole bands, so the real one may well be a semiconductor.", "Spin–orbit coupling takes the ground state's density of states at the Fermi level from 0.02 to 0.10 per eV per atom.", "r²SCAN+rVV10 can choose the wrong magnetic order in a metal."]}}